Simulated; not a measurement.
{"formula": "PdCu4Ga4", "space_group": "I4/mmm", "property": "Bader charges", "method": {"name": "r²SCAN, with Bader's analysis of the density", "program": "our DFT code", "known_error": "In our tests on over 100 crystals, our DFT code's and VASP's mean charges of an element differed by 0.01 e in the median, and by about 0.3 e at most, in perchlorates, where our DFT code's match a calculation with all the electrons."}, "notes": ["A Bader charge is not an oxidation state: in a salt it's usually smaller, and in an alloy it also counts how the atoms share the space.", "Our own script averages the atoms' charges, and gives any maximum of the density on a bond between two like atoms of a non-metal or metalloid to those atoms.", "Electrons between the atoms, as in an electride, count as an atom's unless the density has a maximum there."], "structure": {"cell": {"a": 8.023, "c": 3.772}, "sites": [["Pd", "2a", 0, 0, 0], ["Cu", "8h", 0.3282, 0.3282, 0], ["Ga", "8i", 0.3205, 0, 0]], "relaxed_in": "r²SCAN", "starting_structure": "a calculated one from the Alexandria database"}, "values": {"mean_charges_e": {"Pd": -0.52, "Cu": -0.03, "Ga": 0.16}, "mean_basin_volumes_Å3": {"Pd": 16.5, "Cu": 12.3, "Ga": 14.0}}, "ground_state": {"method": "r²SCAN", "program": "our DFT code", "energy_above_hull_meV_per_atom": 108, "magnetic_order": "none"}, "run_times": {"this_property": ["Our DFT code, r²SCAN single point with Bader charges (9 atoms, 1,029 k-points): 22 s on 4 vCPUs (AMD EPYC)."]}}